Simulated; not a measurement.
{"formula": "CaSi2O5", "space_group": "C2/c", "property": "the elastic constants, and the bulk, shear and Young's moduli", "method": {"name": "small strains, starting from the crystal as relaxed in revTPSS", "program": "VASP 6.6.1", "run_in": "revTPSS", "as_run": ["VASP strained the relaxed crystal, in revTPSS."], "by_quantity": ["bulk modulus: revTPSS, Hill's mean"], "in_general": "The cell is strained slightly along each independent direction, its atoms are relaxed, and the elastic constants are read from the stresses, in the ground state's own method and magnetic order. The moduli are Hill's means for a dense polycrystal at 0 K. They say how a perfect crystal gives at first, and nothing of when it yields or breaks. Our DFT code, VASP or ABINIT gives the forces and stresses, and our own scripts fit the constants to them. Outside our DFT code they also relax the atoms, and they correct VASP's stress for its cutoff."}, "notes": ["VASP strained the relaxed crystal, in revTPSS."], "caution": "Some of these results are doubtful; see the notes after them.", "structure": {"cell": {"a": 6.375, "b": 8.423, "c": 6.585, "beta": 113.34}, "sites": [["Ca", "4e", 0, 0.3295, 0.25], ["Si", "4a", 0, 0, 0], ["Si", "4e", 0, 0.6865, 0.25], ["O", "4e", 0, 0.0604, 0.25], ["O", "8f", 0.0974, 0.1998, 0.6038], ["O", "8f", 0.1975, 0.4329, 0.9147]], "relaxed_in": "revTPSS", "starting_structure": "a guess that was made from an entry of the Crystallography Open Database, and that a learned potential may have relaxed"}, "values": {"bulk_modulus_in_GPa": 169, "shear_modulus_in_GPa": 66, "Young's_modulus_in_GPa": 175}, "notes_on_the_results": {"notes": ["Elastic constants in GPa (atoms relaxed under strains of about 1%, x along a and y in the plane of a and b): C₁₁ = 260, C₁₂ = 85.2, C₁₃ = 89.4, C₂₂ = 392, C₂₃ = 111, C₃₃ = 357, C₄₄ = 22.1, C₅₅ = 109, C₆₆ = 90.5, C₁₅ = 51.4, C₂₅ = 10.4, C₃₅ = −7.9, C₄₆ = 29.4.", "A polycrystal, by Hill's mean: bulk modulus 169 GPa, shear modulus 65.8 GPa, Young's modulus 175 GPa, Poisson's ratio 0.33. The crystal is so anisotropic that the mean is only a rough guide, since Reuss's and Voigt's bounds put the shear modulus between 39.1 and 92.4 GPa."]}, "run_times": {"this_calculation": ["The learned potential PET-OMat, finite-difference Hessian to precondition DFT's relaxation, 9 runs (16 atoms): 8 to 16 s each on 4 vCPUs (AMD EPYC), summing to 1.9 min.", "VASP, revTPSS relaxation in a fixed cell for the elastic constants, 9 runs (16 atoms, 120 k-points): from 2.2 min (2 steps) to 7.2 min (4 steps) on 16 vCPUs, summing to 39 min.", "Together these used 11 vCPU-hours."]}}